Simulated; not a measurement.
{"formula": "AlCrO3", "space_group": "R-3", "property": "electric field gradients and quadrupole couplings", "method": {"name": "r²SCAN+U (U = 1 eV on Cr)", "program": "dft", "known_error": "In our tests on 74 crystals, none a known magnet or with a U, 83 quadrupole couplings lay typically 10% from the measured ones, but small ones can be far off, and in four salts with nearly degenerate d orbitals Fe's Mössbauer splittings were mostly 1.6 to 3 times too large."}, "notes": ["The gradients are for atoms at rest. Vzz is the tensor's principal value of largest size. A coupling is the size of eQVzz/h, for the isotope's tabulated quadrupole moment Q (Stone, IAEA, INDC(NDS)-0833, 2021).", "The gradients are those of the magnetic state, whose order, uneven filling of the orbitals or slight distortion can give a site a gradient or an asymmetry that the structure's symmetry forbids. Where it makes a site's atoms differ, the largest is given. An NQR line leaves out the hyperfine field of that order, which would split it.", "The remaining notes are on the crystal's structure and ground state.", "In our tests on oxides, the gap in r²SCAN with a U missed measured ones by 0.5 eV on average, and was about as often too wide as too narrow.", "r²SCAN+U can choose the wrong magnetic order, or give one to a crystal that really has none."], "structure": {"cell": {"a": 4.856, "c": 13.397}, "sites": [["Cr", "6c", 0, 0, 0.1521], ["Al", "6c", 0, 0, 0.351], ["O", "18f", 0.0102, 0.3104, 0.2533]], "relaxed_in": "r²SCAN+U (U = 1 eV on Cr)", "starting_structure": "a guess, made by putting other elements into a known structure and scaling its cell"}, "values": {"sites": {"Cr": {"Vzz_1e21_V_per_m2": -0.45, "asymmetry": 0.0, "isotope": "53Cr", "quadrupole_coupling_size_MHz": 1.62, "highest_NQR_line_MHz": 0.811}, "Al": {"Vzz_1e21_V_per_m2": 0.63, "asymmetry": 0.0, "Vzz_axis": "along c", "isotope": "27Al", "quadrupole_coupling_size_MHz": 2.23, "highest_NQR_line_MHz": 0.668}, "O": {"Vzz_1e21_V_per_m2": -4.3, "asymmetry": 0.37, "isotope": "17O", "quadrupole_coupling_size_MHz": 2.66, "highest_NQR_line_MHz": 0.778}}}, "ground_state": {"method": "r²SCAN+U", "program": "dft", "energy_above_hull_meV_per_atom": 12, "magnetic_order": "antiferromagnetic"}, "notes_on_the_results": {"notes": ["By Löwdin's projections, Al's p orbital along the axis of Vzz holds 0.44 electrons, and the two across it 0.43 each on average. These counts move charge from anions to cations, so they compare only between sites with like neighbours, and to about 0.03 electron. In our tests an imbalance of under 0.2 electron followed the gradient poorly."]}, "run_times": {"this_property": ["r²SCAN+U single point with electric field gradients (20 atoms, 256 k-points, spin-polarised): 11 s on 16 vCPUs (AMD EPYC).", "r²SCAN+U single point (20 atoms, 256 k-points, spin-polarised): 16 s on 16 vCPUs (AMD EPYC).", "Together these used 7.2 vCPU-minutes."]}}